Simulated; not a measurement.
{"formula": "Hf3As", "space_group": "C2/c", "property": "plasma frequency and Fermi velocity", "method": {"name": "r²SCAN", "program": "The DFT code and BoltzTraP2 26.3.1", "known_error": "In our tests on 28 metals, its plasma frequencies missed the measured ones by 13% in the median and were mostly too high, most of all in the magnets Fe and FeSn, at 1.7 and 2.6 times the measured."}, "notes": ["BoltzTraP2 interpolated the bands from 1796 irreducible k-points. The sums over the Fermi surface are at 300 K, without spin–orbit coupling. The plasma frequency is Drude's, unscreened. All electrons are taken to have one mean free path λ, which isn't calculated. Correlations that make electrons heavier are left out."], "structure": {"cell": {"a": 15.416, "b": 5.39, "c": 15.35, "beta": 90.32}, "sites": [["Hf", "8f", 0.0494, 0.2471, 0.0167], ["Hf", "8f", 0.058, 0.4815, 0.8333], ["Hf", "8f", 0.0831, 0.0397, 0.6919], ["Hf", "8f", 0.1551, 0.2766, 0.5106], ["Hf", "8f", 0.2336, 0.2346, 0.3015], ["Hf", "8f", 0.2392, 0.2898, 0.9052], ["As", "8f", 0.0839, 0.0211, 0.3718], ["As", "8f", 0.1222, 0.4558, 0.1676]], "relaxed_in": "r²SCAN", "starting_structure": "a measured one from the Crystallography Open Database"}, "values": {"plasma_frequency_eV": 1.69, "rms_fermi_velocity_1e5_m_per_s": 2.1, "resistivity_times_mean_free_path_1e-16_ohm_m2": 39.4, "lowest_plasma_frequency_eV": 1.16, "highest_plasma_frequency_eV": 2.15, "resistivity_times_mean_free_path_along_best_axis_1e-16_ohm_m2": 25.7, "resistivity_times_mean_free_path_along_worst_axis_1e-16_ohm_m2": 73.1}, "ground_state": {"method": "r²SCAN", "program": "dft", "energy_above_hull_meV_per_atom": 0, "magnetic_order": "none"}, "notes_on_the_results": {"notes": ["The plasma frequency is 2.15 eV along b, 1.61 normal to the ab plane and 1.16 along a, with a root mean square of 1.69. On their own k-mesh, these sums have 0.49 states per eV and atom at the Fermi level.", "The resistivity times λ is 25.7 × 10⁻¹⁶ Ω m² along b, 42.4 at 2° from c and 73.1 at 2° from the normal to the bc plane, with a harmonic mean of 39.4."]}, "run_times": {"this_property": ["r²SCAN single point with band energies, 11 runs (32 atoms, 80 k-points): from 55 s (bands at 35 k-points) to 8.8 min (bands at 598 k-points) on 16 vCPUs (AMD EPYC), summing to 54 min.", "BoltzTraP2, band interpolation and Boltzmann transport, 5 runs (32 atoms, 13 bands): from 3 s (35 irreducible k-points) to 15 s (1,796 irreducible k-points) on 4 vCPUs (AMD EPYC), summing to 29 s.", "Together these used 14 vCPU-hours."]}}